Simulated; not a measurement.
{"formula": "NiMnI4", "space_group": "R-3m", "property": "electric field gradients and quadrupole couplings", "method": {"name": "r²SCAN+U+rVV10 (U = 2.4 eV on Ni and 1.7 eV on Mn)", "program": "our DFT code", "known_error": "In our tests on 74 crystals, none a known magnet or with a U, 83 quadrupole couplings lay typically 10% from the measured ones, but small ones can be far off, and in four salts with nearly degenerate d orbitals Fe's Mössbauer splittings were mostly 1.6 to 3 times too large."}, "notes": ["The gradients are for atoms at rest. Vzz is the tensor's principal value of largest size. A coupling is the size of eQVzz/h, for the isotope's tabulated quadrupole moment Q (Stone, IAEA, INDC(NDS)-0833, 2021). A site's number counts its element's sites in the structure's order.", "Spin–orbit coupling is left out, which can move the gradients at and beside I. In our tests it moved some heavy elements' by next to nothing, and Bi's in Bi₂Se₃ by over half.", "The gradient at Ni is less sure than the known error says. In our repeats of gradients over 0.3 × 10²¹ V/m² that passed our other checks, our DFT code's and VASP's sizes differed by over a quarter at 17 of 48 sites of Ni and 12 of 44 of Ir, against 4% of all others.", "The gradients are those of the magnetic state, whose order, uneven filling of the orbitals or slight distortion can give a site a gradient or an asymmetry that the structure's symmetry forbids. Where it makes a site's atoms differ, the largest is given. An NQR line leaves out the hyperfine field of that order, which would split it.", "The remaining notes are on the crystal's structure and ground state.", "In our tests on five chlorides and bromides, the gap in r²SCAN with a U was up to 1.5 eV too narrow.", "With spin–orbit coupling a gap in r²SCAN+U+rVV10 is usually too narrow, so it needn't be nearer the real one than the gap without.", "r²SCAN+U+rVV10 can choose the wrong magnetic order, or give one to a crystal that really has none."], "values": {"sites": {"Ni": {"Vzz_1e21_V_per_m2": 0.21, "asymmetry": 0.0, "isotope": "61Ni", "quadrupole_coupling_size_MHz": 0.806, "highest_NQR_line_MHz": 0.403}, "Mn": {"Vzz_1e21_V_per_m2": -0.5, "asymmetry": 0.0, "isotope": "55Mn", "quadrupole_coupling_size_MHz": 3.96, "highest_NQR_line_MHz": 1.19}, "I1": {"Vzz_1e21_V_per_m2": 0.5, "asymmetry": 0.0, "Vzz_axis": "along c", "isotope": "127I", "quadrupole_coupling_size_MHz": 8.25, "highest_NQR_line_MHz": 2.47}, "I2": {"Vzz_1e21_V_per_m2": -11.6, "asymmetry": 0.0, "Vzz_axis": "along c", "isotope": "127I", "quadrupole_coupling_size_MHz": 192, "highest_NQR_line_MHz": 57.7}}}, "structure": {"cell": {"a": 4.037, "c": 40.58}, "sites": [["Ni", "3a", 0, 0, 0], ["Mn", "3b", 0, 0, 0.5], ["I", "6c", 0, 0, 0.2088], ["I", "6c", 0, 0, 0.3709]], "relaxed_in": "r²SCAN+U+rVV10 (U = 2.4 eV on Ni and 1.7 eV on Mn)", "starting_structure": "a calculated one, made by putting other elements into a structure from the Materials Project or the Crystallography Open Database and relaxing it with the learned potential PET-OMat"}, "ground_state": {"method": "r²SCAN+U+rVV10", "program": "our DFT code", "energy_above_hull_meV_per_atom": 9, "magnetic_order": "ferrimagnetic"}, "notes_on_the_results": {"notes": ["By Löwdin's projections, I1's p orbital along the axis of Vzz holds 1.85 electrons, and the two across it 1.83 each on average; I2's p orbital along the axis of Vzz holds 1.84 electrons, and the two across it 1.78 each on average. These counts move charge from anions to cations, so they compare only between sites with like neighbours, and to about 0.03 electron. In our tests an imbalance of under 0.2 electron followed the gradient poorly."]}, "run_times": {"this_property": ["Our DFT code, r²SCAN+U+rVV10 single point with electric field gradients (6 atoms, 242 k-points, spin-polarised): 1.7 min on 4 vCPUs (Intel Xeon).", "Our DFT code, r²SCAN+U+rVV10 single point (6 atoms, 242 k-points, spin-polarised): 1.9 min on 4 vCPUs (Intel Xeon).", "Together these used 14 vCPU-minutes."]}}